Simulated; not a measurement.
{"material": "amorphous Sr₀.₆Zn₀.₄O₁ on monolayer MoSe₂", "family": "amorphous insulators on monolayer channels", "design": {"channel": "MoSe2", "host": "Sr", "guest": "Zn", "share": 0.4, "nitrogen": 0}, "what": "one periodic stack of amorphous Sr₀.₆Zn₀.₄O₁ and monolayer MoSe₂, with two interfaces", "formula": "Mo12Sr40Zn27H8O71Se24", "method": "A stack is periodic, with one perfect trigonal prismatic sheet of 12 formula units between the two faces of a film of the insulator. The film was melted and quenched alone by the learned potential PET-MAD, with every mass set to 25 u, and four hydrogens on each face, which extra anions balance (two H₂O in an oxide). Restraints kept it within 21 Å, the anions apart, and each hydrogen on an anion near its face. That potential, with D3's dispersion, laid the sheet on the film and set the stack's height. Then r²SCAN+rVV10 relaxed its atoms for up to about eight steps at Γ, and r²SCAN at one other k-point lined up the sheet and the film's middle by the potentials at their atoms. The insulator's edges are medians over 6 cells of the glass alone, which PET-MAD quenched and r²SCAN relaxed. They are from PBE0 with 1/ε∞ of exact exchange, in one snapshot of PET-MAD's zero-point and 300 K vibrations. The sheet is cut from the 2H crystal, as r²SCAN+rVV10 relaxes that. Its edges are the free sheet's in HSE06, each moved as spin–orbit coupling moves r²SCAN's. The code is our DFT code, but for the crystal, the spin–orbit shifts and the glass's ε∞, which are VASP's.", "check_against_measurements": {"summary": "This method failed its check, against 20 barriers for holes by photoemission on MoS₂ and WS₂ of one or more layers. A change of insulator was 1.31 eV off (root mean square), where 0.5 was allowed and predicting no change gives 1.28. The values were 1.0 eV off, and the worst, one each of TiO₂ and ZnO, 2.5 eV. Three changes of channel on silica were 0.95 eV off, against 0.57. Six conduction edges by internal photoemission were from 0.4 eV too low to 1.4 eV too high. These figures are from before hydrogen was tethered to the anions in the melt. The channel's gap, which the barrier for electrons subtracts, is unchecked, as are the density, the permittivity and the bonds.", "properties": {}}, "caveats": ["The barriers rest on the dipoles of the film's faces, which the potential and the assumed amount of hydrogen set, and the standard errors leave that out. The potential feels no long-range field, and nothing keeps a film unpolarised. So a stack's barriers are for the film's middle, between faces whose own can differ by 2 eV. An insulator that is grown on a sheet may meet it quite differently, and its screening of the sheet's gap isn't included.", "A stack has a gap if r²SCAN gives it over 0.3 eV at its one k-point. The others are averaged in, and the mean is unsound if they are the majority.", "By our own rule, a cell is partly crystallised if its cations' strongest Bragg peak is over half a perfect crystal's. Glassy ones have 0.15 to 0.4 of it, and some lie between.", "The hybrid's gaps of these glasses can miss those of real films by about 2 eV either way. Silica's is 9.9 eV against a measured 8.9 (Afanas'ev and Stesmans, 2000).", "The quick quench leaves defects in some films, such as molecules of water, or silicon with under four anions."], "this_stack": {"electron_barrier_ev": null, "hole_barrier_ev": null, "r2scan_gap_at_one_k_point_ev": 0.096}, "mean_of_all_stacks": {"electron_barrier_ev": null, "hole_barrier_ev": null, "percent_with_a_gap": 25.0}, "partly_crystallised": false, "strongest_bragg_peak_of_the_cations": 0.159, "closest_pair_across_without_hydrogen": {"atoms": "Se–O", "angstrom": 2.74}, "hydrogens_on_no_anion": 0, "oxygens_with_two_or_more_hydrogens": 0, "quench_ps": 15.6, "structure_from_learned_potential": {"lattice_angstrom": [[11.46, 0.0, 0.0], [-5.73, 9.924, 0.0], [0.0, 0.0, 27.093]], "sites_fractional": [["Mo", 0.1825, 0.6767, 0.0591], ["Se", 0.8488, 0.343, 0.9991], ["Se", 0.8483, 0.3431, 0.121], ["Mo", 0.3476, 0.0078, 0.0584], ["Se", 0.0142, 0.6746, 0.9983], ["Se", 0.0163, 0.678, 0.1198], ["Mo", 0.1818, 0.1765, 0.0582], ["Se", 0.8471, 0.8406, 0.997], ["Se", 0.848, 0.8428, 0.1197], ["Mo", 0.3487, 0.5098, 0.0585], ["Se", 0.0137, 0.1766, 0.998], ["Se", 0.0125, 0.1723, 0.1183], ["Mo", 0.5137, 0.8423, 0.0586], ["Se", 0.1808, 0.5093, 0.9977], ["Se", 0.1827, 0.5096, 0.1199], ["Mo", 0.5157, 0.3443, 0.0586], ["Se", 0.1816, 0.0093, 0.9974], ["Se", 0.1811, 0.0105, 0.1191], ["Mo", 0.6813, 0.6761, 0.0588], ["Se", 0.3487, 0.3437, 0.9971], ["Se", 0.3487, 0.3423, 0.1188], ["Mo", 0.8461, 0.0066, 0.0578], ["Se", 0.5148, 0.676, 0.9972], ["Se", 0.5144, 0.6765, 0.1195], ["Mo", 0.6828, 0.1766, 0.0594], ["Se", 0.3475, 0.8414, 0.9973], ["Se", 0.348, 0.8431, 0.1201], ["Mo", 0.8479, 0.5093, 0.0598], ["Se", 0.5166, 0.1776, 0.9989], ["Se", 0.5135, 0.1748, 0.1188], ["Mo", 0.0137, 0.8424, 0.0586], ["Se", 0.6832, 0.5098, 0.9981], ["Se", 0.6804, 0.5099, 0.1204], ["Mo", 0.0146, 0.343, 0.0596], ["Se", 0.68, 0.0095, 0.9971], ["Se", 0.682, 0.0082, 0.119], ["Zn", 0.1219, 0.2431, 0.5118], ["O", 0.4849, 0.7916, 0.5475], ["Zn", 0.8814, 0.5657, 0.479], ["Sr", 0.4255, 0.7167, 0.6362], ["Sr", 0.4059, 0.6962, 0.2862], ["O", 0.7249, 0.2852, 0.5865], ["O", 0.0903, 0.6367, 0.8513], ["Zn", 0.2192, 0.4522, 0.2234], ["O", 0.979, 0.7851, 0.6542], ["Sr", 0.8023, 0.3299, 0.6751], ["O", 0.2634, 0.4363, 0.3863], ["Zn", 0.2617, 0.9656, 0.3578], ["Zn", 0.5521, 0.2776, 0.3414], ["Sr", 0.4594, 0.0352, 0.2719], ["O", 0.5129, 0.2617, 0.4121], ["Sr", 0.0716, 0.3358, 0.3318], ["Sr", 0.1126, 0.6942, 0.6764], ["O", 0.8156, 0.8782, 0.4385], ["O", 0.4182, 0.7079, 0.8444], ["Sr", 0.7941, 0.3512, 0.2641], ["Sr", 0.9758, 0.7848, 0.567], ["O", 0.568, 0.0054, 0.4064], ["O", 0.8452, 0.1702, 0.2386], ["O", 0.219, 0.9276, 0.5729], ["Sr", 0.0472, 0.2487, 0.7112], ["O", 0.6765, 0.4763, 0.325], ["O", 0.3204, 0.8414, 0.3306], ["O", 0.5744, 0.6268, 0.604], ["O", 0.6556, 0.19, 0.3214], ["O", 0.5106, 0.0821, 0.5089], ["O", 0.2106, 0.4936, 0.7443], ["Sr", 0.9705, 0.4268, 0.5522], ["Sr", 0.5975, 0.4295, 0.471], ["Zn", 0.4148, 0.8317, 0.3888], ["O", 0.5628, 0.9043, 0.2507], ["O", 0.063, 0.6668, 0.4957], ["Sr", 0.3434, 0.7379, 0.7637], ["O", 0.494, 0.9899, 0.7846], ["O", 0.1876, 0.6069, 0.6015], ["O", 0.9514, 0.5105, 0.7383], ["Sr", 0.0971, 0.7075, 0.2905], ["Zn", 0.4669, 0.0811, 0.4378], ["O", 0.5178, 0.6873, 0.7185], ["O", 0.9493, 0.022, 0.6803], ["O", 0.6243, 0.5539, 0.8778], ["Sr", 0.6103, 0.9522, 0.8564], ["O", 0.0751, 0.127, 0.2917], ["Sr", 0.5033, 0.0603, 0.6115], ["O", 0.4184, 0.3613, 0.5318], ["Zn", 0.9766, 0.9419, 0.3102], ["O", 0.1716, 0.2822, 0.2031], ["O", 0.4849, 0.0557, 0.8892], ["Sr", 0.2745, 0.2241, 0.396], ["Zn", 0.4143, 0.5999, 0.4103], ["Sr", 0.2627, 0.9387, 0.8457], ["O", 0.0363, 0.8989, 0.8819], ["O", 0.8858, 0.5924, 0.2371], ["O", 0.909, 0.1588, 0.3837], ["Zn", 0.2616, 0.1894, 0.7846], ["Sr", 0.1175, 0.5215, 0.4356], ["O", 0.1467, 0.4156, 0.5075], ["Sr", 0.3016, 0.1135, 0.5202], ["Zn", 0.6363, 0.1727, 0.7653], ["O", 0.8546, 0.1346, 0.8624], ["O", 0.2975, 0.1653, 0.8505], ["O", 0.8211, 0.1891, 0.7524], ["O", 0.7728, 0.6007, 0.5261], ["O", 0.3578, 0.1458, 0.3242], ["Zn", 0.0301, 0.6572, 0.7853], ["O", 0.2736, 0.0924, 0.7286], ["O", 0.4126, 0.2181, 0.6217], ["O", 0.3623, 0.8568, 0.6813], ["Zn", 0.3749, 0.9944, 0.7262], ["O", 0.6487, 0.3405, 0.7814], ["Sr", 0.8895, 0.0817, 0.5959], ["O", 0.9524, 0.4613, 0.3518], ["Sr", 0.6198, 0.9126, 0.4768], ["Zn", 0.1642, 0.4447, 0.6268], ["O", 0.1054, 0.1156, 0.4625], ["Zn", 0.832, 0.5208, 0.3644], ["O", 0.2939, 0.4044, 0.6519], ["O", 0.574, 0.1436, 0.6953], ["Sr", 0.6221, 0.4405, 0.5932], ["Sr", 0.3928, 0.557, 0.5246], ["Sr", 0.7438, 0.7278, 0.6691], ["O", 0.2725, 0.9932, 0.4305], ["Zn", 0.372, 0.5035, 0.7134], ["Zn", 0.7018, 0.0164, 0.2121], ["O", 0.5223, 0.7449, 0.3611], ["O", 0.5603, 0.6203, 0.4568], ["Sr", 0.6046, 0.6549, 0.7996], ["Sr", 0.9947, 0.9109, 0.7517], ["Zn", 0.2518, 0.4205, 0.8027], ["O", 0.8038, 0.3744, 0.4784], ["Sr", 0.6862, 0.6085, 0.2548], ["O", 0.8357, 0.6227, 0.4186], ["O", 0.7465, 0.8901, 0.7859], ["O", 0.0651, 0.8667, 0.3465], ["O", 0.9818, 0.3158, 0.6322], ["O", 0.0667, 0.144, 0.7879], ["Sr", 0.8766, 0.6472, 0.8786], ["O", 0.4324, 0.5292, 0.2341], ["Zn", 0.9176, 0.0798, 0.4469], ["Sr", 0.2846, 0.1799, 0.2451], ["Zn", 0.2344, 0.5994, 0.8639], ["Sr", 0.5411, 0.3028, 0.8605], ["O", 0.6593, 0.9311, 0.6291], ["Sr", 0.9284, 0.3626, 0.8248], ["O", 0.1682, 0.5394, 0.2668], ["Sr", 0.7607, 0.238, 0.4061], ["Sr", 0.4856, 0.3017, 0.7066], ["O", 0.3425, 0.7072, 0.4451], ["Sr", 0.0835, 0.1598, 0.8779], ["O", 0.1744, 0.8249, 0.7629], ["O", 0.1377, 0.1672, 0.5739], ["Sr", 0.0296, 0.8632, 0.4352], ["Sr", 0.2857, 0.7961, 0.5248], ["O", 0.8515, 0.671, 0.7897], ["O", 0.7915, 0.8246, 0.2989], ["O", 0.7852, 0.3998, 0.8844], ["O", 0.7029, 0.4935, 0.6806], ["Sr", 0.7043, 0.7026, 0.3775], ["Zn", 0.6486, 0.807, 0.5768], ["Zn", 0.7438, 0.7389, 0.4928], ["O", 0.158, 0.4045, 0.8604], ["O", 0.8208, 0.8701, 0.5469], ["Zn", 0.3193, 0.3069, 0.5966], ["O", 0.3878, 0.395, 0.7704], ["Zn", 0.8684, 0.0761, 0.7979], ["Zn", 0.7784, 0.5103, 0.7472], ["Zn", 0.0063, 0.1714, 0.2343], ["Sr", 0.7136, 0.9913, 0.3318], ["O", 0.2238, 0.93, 0.2368], ["Sr", 0.1641, 0.032, 0.6443], ["O", 0.8216, 0.1306, 0.5006], ["O", 0.5504, 0.2773, 0.2329], ["Zn", 0.704, 0.2076, 0.5209], ["Sr", 0.6595, 0.9617, 0.7141], ["H", 0.4447, 0.5151, 0.1998], ["H", 0.9207, 0.6134, 0.2039], ["H", 0.2043, 0.9006, 0.203], ["H", 0.557, 0.2897, 0.1977], ["H", 0.7977, 0.3597, 0.9135], ["H", 0.5737, 0.5679, 0.903], ["H", 0.4812, 0.0567, 0.9246], ["H", 0.0561, 0.9129, 0.9167]]}, "structure_after_r2scan": {"lattice_angstrom": [[11.46, 0.0, 0.0], [-5.73, 9.924, 0.0], [0.0, 0.0, 27.093]], "sites_fractional": [["Mo", 0.2145, 0.7021, 0.056], ["Se", 0.8834, 0.371, 0.9943], ["Se", 0.8805, 0.3689, 0.1178], ["Mo", 0.3798, 0.0343, 0.0547], ["Se", 0.0472, 0.7018, 0.9948], ["Se", 0.0478, 0.7036, 0.1168], ["Mo", 0.2146, 0.2031, 0.0547], ["Se", 0.879, 0.8675, 0.9936], ["Se", 0.88, 0.8694, 0.1168], ["Mo", 0.381, 0.5354, 0.0553], ["Se", 0.0458, 0.2035, 0.9945], ["Se", 0.0448, 0.1988, 0.1151], ["Mo", 0.5461, 0.8685, 0.055], ["Se", 0.2137, 0.5358, 0.9942], ["Se", 0.2151, 0.5354, 0.1173], ["Mo", 0.5476, 0.3709, 0.0546], ["Se", 0.2139, 0.0355, 0.9935], ["Se", 0.2148, 0.0377, 0.1161], ["Mo", 0.7136, 0.7024, 0.0555], ["Se", 0.3808, 0.3701, 0.993], ["Se", 0.381, 0.3681, 0.116], ["Mo", 0.8777, 0.0334, 0.0544], ["Se", 0.5472, 0.702, 0.9937], ["Se", 0.547, 0.703, 0.1167], ["Mo", 0.717, 0.2036, 0.055], ["Se", 0.3785, 0.8661, 0.9937], ["Se", 0.3811, 0.8698, 0.117], ["Mo", 0.8805, 0.5348, 0.0562], ["Se", 0.5497, 0.2048, 0.9945], ["Se", 0.5478, 0.2018, 0.1147], ["Mo", 0.0468, 0.8699, 0.0554], ["Se", 0.7162, 0.5369, 0.9943], ["Se", 0.7123, 0.5352, 0.1171], ["Mo", 0.047, 0.3698, 0.0561], ["Se", 0.7125, 0.0354, 0.9929], ["Se", 0.7129, 0.0345, 0.116], ["Zn", 0.1136, 0.2398, 0.5128], ["O", 0.4781, 0.7864, 0.551], ["Zn", 0.8759, 0.5628, 0.4805], ["Sr", 0.4157, 0.7018, 0.6382], ["Sr", 0.4077, 0.7004, 0.2859], ["O", 0.7112, 0.2733, 0.5881], ["O", 0.0736, 0.6152, 0.8512], ["Zn", 0.2282, 0.4612, 0.2227], ["O", 0.9673, 0.7815, 0.6556], ["Sr", 0.79, 0.318, 0.6764], ["O", 0.2533, 0.4322, 0.3861], ["Zn", 0.2581, 0.9674, 0.358], ["Zn", 0.5507, 0.278, 0.3407], ["Sr", 0.458, 0.0338, 0.2737], ["O", 0.5199, 0.2626, 0.4113], ["Sr", 0.0637, 0.3324, 0.3314], ["Sr", 0.1043, 0.6903, 0.676], ["O", 0.8019, 0.8742, 0.437], ["O", 0.4044, 0.6959, 0.8479], ["Sr", 0.7885, 0.362, 0.2641], ["Sr", 0.9674, 0.78, 0.5675], ["O", 0.5621, 0.0024, 0.408], ["O", 0.8656, 0.2082, 0.2237], ["O", 0.2137, 0.9192, 0.5776], ["Sr", 0.0362, 0.2413, 0.7135], ["O", 0.679, 0.4765, 0.3211], ["O", 0.3187, 0.8428, 0.3311], ["O", 0.5588, 0.61, 0.6035], ["O", 0.6572, 0.1893, 0.3198], ["O", 0.4976, 0.0749, 0.5101], ["O", 0.1955, 0.4751, 0.7521], ["Sr", 0.9553, 0.4088, 0.5533], ["Sr", 0.5912, 0.4215, 0.4736], ["Zn", 0.4059, 0.8273, 0.3907], ["O", 0.5732, 0.9119, 0.2511], ["O", 0.0588, 0.679, 0.4917], ["Sr", 0.3291, 0.7215, 0.7662], ["O", 0.4792, 0.9784, 0.7869], ["O", 0.175, 0.5965, 0.6025], ["O", 0.9403, 0.5021, 0.7373], ["Sr", 0.0955, 0.7063, 0.2912], ["Zn", 0.4599, 0.0787, 0.4388], ["O", 0.5022, 0.6714, 0.721], ["O", 0.9473, 0.0171, 0.6818], ["O", 0.6148, 0.5434, 0.8806], ["Sr", 0.5969, 0.9413, 0.8572], ["O", 0.0596, 0.1248, 0.2852], ["Sr", 0.4844, 0.0513, 0.6126], ["O", 0.4054, 0.3505, 0.5318], ["Zn", 0.9704, 0.9431, 0.3093], ["O", 0.1925, 0.2961, 0.1999], ["O", 0.4768, 0.0523, 0.89], ["Sr", 0.276, 0.2271, 0.4001], ["Zn", 0.4046, 0.5945, 0.4111], ["Sr", 0.2566, 0.9297, 0.8452], ["O", 0.0266, 0.8797, 0.8837], ["O", 0.8886, 0.6027, 0.2344], ["O", 0.903, 0.1585, 0.3851], ["Zn", 0.2487, 0.1757, 0.786], ["Sr", 0.1113, 0.5227, 0.4357], ["O", 0.1391, 0.4134, 0.5071], ["Sr", 0.2875, 0.1027, 0.5224], ["Zn", 0.6236, 0.1622, 0.7673], ["O", 0.8416, 0.1246, 0.8642], ["O", 0.2831, 0.1511, 0.8524], ["O", 0.8083, 0.1785, 0.7537], ["O", 0.7645, 0.5953, 0.5271], ["O", 0.3549, 0.1482, 0.3247], ["Zn", 0.0189, 0.6461, 0.7852], ["O", 0.2611, 0.0798, 0.7297], ["O", 0.4015, 0.2116, 0.6227], ["O", 0.3567, 0.8436, 0.6841], ["Zn", 0.3622, 0.9813, 0.7276], ["O", 0.6381, 0.3316, 0.7821], ["Sr", 0.879, 0.0698, 0.5975], ["O", 0.9529, 0.4668, 0.35], ["Sr", 0.6099, 0.9094, 0.4802], ["Zn", 0.1516, 0.4331, 0.6273], ["O", 0.0967, 0.1112, 0.4631], ["Zn", 0.8304, 0.5232, 0.3646], ["O", 0.2769, 0.3906, 0.6559], ["O", 0.5609, 0.1313, 0.6969], ["Sr", 0.6119, 0.4292, 0.594], ["Sr", 0.3863, 0.55, 0.525], ["Sr", 0.7264, 0.7153, 0.6703], ["O", 0.2669, 0.0001, 0.4296], ["Zn", 0.3552, 0.4877, 0.7181], ["Zn", 0.7211, 0.0437, 0.2259], ["O", 0.5133, 0.7407, 0.3625], ["O", 0.5503, 0.6096, 0.4571], ["Sr", 0.5962, 0.6443, 0.8011], ["Sr", 0.987, 0.9003, 0.7515], ["Zn", 0.2449, 0.4043, 0.8091], ["O", 0.7974, 0.3708, 0.4804], ["Sr", 0.6926, 0.6234, 0.254], ["O", 0.8251, 0.6173, 0.4196], ["O", 0.7256, 0.8802, 0.7888], ["O", 0.0619, 0.8695, 0.3447], ["O", 0.9689, 0.3031, 0.6331], ["O", 0.0527, 0.1286, 0.7893], ["Sr", 0.866, 0.6286, 0.878], ["O", 0.4405, 0.5422, 0.2328], ["Zn", 0.9093, 0.0768, 0.4485], ["Sr", 0.2743, 0.1673, 0.2464], ["Zn", 0.221, 0.5837, 0.8665], ["Sr", 0.5277, 0.2953, 0.8597], ["O", 0.658, 0.9025, 0.6345], ["Sr", 0.923, 0.3547, 0.8249], ["O", 0.1712, 0.5436, 0.2654], ["Sr", 0.7539, 0.2392, 0.4068], ["Sr", 0.4738, 0.2912, 0.7082], ["O", 0.3375, 0.7047, 0.4471], ["Sr", 0.0668, 0.1394, 0.8782], ["O", 0.1648, 0.8133, 0.7636], ["O", 0.1279, 0.16, 0.5745], ["Sr", 0.0218, 0.8612, 0.434], ["Sr", 0.2728, 0.7817, 0.5292], ["O", 0.8397, 0.6618, 0.7904], ["O", 0.7836, 0.8253, 0.3015], ["O", 0.7714, 0.382, 0.8885], ["O", 0.6895, 0.4822, 0.6812], ["Sr", 0.6905, 0.6906, 0.3784], ["Zn", 0.6404, 0.7918, 0.5771], ["Zn", 0.7355, 0.7322, 0.4917], ["O", 0.1482, 0.3887, 0.8663], ["O", 0.812, 0.8632, 0.5459], ["Zn", 0.3093, 0.3027, 0.598], ["O", 0.3792, 0.3819, 0.7743], ["Zn", 0.8545, 0.0653, 0.7988], ["Zn", 0.7672, 0.5017, 0.7475], ["Zn", 0.0172, 0.1889, 0.2269], ["Sr", 0.7052, 0.9792, 0.3419], ["O", 0.2237, 0.9261, 0.2355], ["Sr", 0.1559, 0.0291, 0.6457], ["O", 0.8139, 0.1269, 0.5034], ["O", 0.5366, 0.2669, 0.2313], ["Zn", 0.6905, 0.1994, 0.5221], ["Sr", 0.6371, 0.9474, 0.7166], ["H", 0.4354, 0.4747, 0.2101], ["H", 0.9295, 0.6264, 0.2022], ["H", 0.1986, 0.896, 0.202], ["H", 0.5451, 0.2743, 0.1959], ["H", 0.7675, 0.3062, 0.9054], ["H", 0.5565, 0.5599, 0.9015], ["H", 0.4689, 0.0616, 0.9249], ["H", 0.0594, 0.8984, 0.9173]]}, "definitions": "The barrier for holes is the channel's valence edge less the insulator's, and that for electrons is the insulator's conduction edge less the channel's. By our own rule, the glass's valence edge passes over one filled level for every 20 anions, which in oxides usually puts it 0.2 to 0.7 eV under the highest, and with nitrogen can put it further. Its conduction edge passes over up to as many empty levels that are spread over fewer than ten atoms.", "notes_on_the_results": {"why_null": "Most of this design's stacks have no gap, so charge can cross their interfaces and pin the line-up. The mean barriers are left null, as are those of each stack with no gap."}, "run_times": ["r²SCAN and HSE06 on the channel in our DFT code, 2 runs (3 to 12 atoms): 10 to 58 s each on 16 vCPUs (AMD EPYC).", "melt, quench and vibrations of the glass with PET-MAD, 6 runs (114 atoms): 1,550 to 1,658 s each on 4 vCPUs (AMD EPYC).", "r²SCAN relaxation of the glass in our DFT code, 6 runs (114 atoms): 339 to 932 s each on 16 vCPUs (AMD EPYC).", "levels of the glass in our DFT code, once with HSE06 and twice with dielectric-dependent PBE0, 6 runs (114 atoms): 404 to 827 s each on 16 vCPUs (AMD EPYC, Intel Xeon).", "melt and quench of the film with PET-MAD, 16 runs (146 atoms): 1,194 to 2,770 s each on 4 vCPUs (AMD EPYC, Intel Xeon).", "relaxation of the sheet on the film with PET-MAD and D3, 16 runs (182 atoms): 185 to 622 s each on 4 vCPUs (AMD EPYC, Intel Xeon).", "r²SCAN+rVV10 relaxation of the stack in our DFT code, 16 runs (182 atoms): 108 to 421 s each on 16 vCPUs (AMD EPYC, Intel Xeon)."]}